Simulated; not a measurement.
{"formula": "Rb2SiTe3", "space_group": "P-1", "property": "relaxed structure and formation energy", "method": {"name": "r²SCAN+rVV10", "program": "dft"}, "notes": ["The values with spin–orbit coupling rest on a further run, with no atom moved. All the others leave it out.", "The hull is built from a list of measured and predicted phases of these elements, in the same method. Most of those were relaxed by a learned potential and then loosely by DFT, which in a few left the potential's cell as it was.", "A label such as Rb1 counts that element's sites, in the structure's order.", "The formation energy is relative to bcc Rb, diamond Si and trigonal Te.", "The gap in r²SCAN+rVV10 is typically 20 to 30% too narrow, by our tests."], "caution": "Some of these results are doubtful; see the notes after them.", "values": {"formation_energy_eV_per_atom": -0.793, "energy_above_hull_meV_per_atom": 8, "cohesive_energy_eV_per_atom": 3.12, "band_gap_eV": 1.38, "gap_is_direct": false, "least_direct_gap_eV": 1.46, "density_g_per_cm3": 4.02, "volume_Å3_per_atom": 40.02, "magnetic_order": "none", "formation_energy_with_spin_orbit_eV_per_atom": -0.788, "band_gap_with_spin_orbit_eV": 1.35, "least_direct_gap_with_spin_orbit_eV": 1.41, "dimensions_of_bonding": 3, "is_polar": false, "nearest_neighbours_Å": {"Si–Te": 2.46, "Rb–Te": 3.61}, "neighbours": {"Rb1": "7 Te at 3.63 to 4.10 Å", "Rb2": "7 Te at 3.61 to 4.13 Å [1 more Te at 4.68 Å]", "Si": "4 Te (2 at 2.46, 1 at 2.58 and 1 at 2.61 Å) [SiTe₄ tetrahedron, angles 93 to 117°]", "Te1": "1 Si at 2.46 Å and 5 Rb at 3.63 to 3.83 Å", "Te2": "2 Si at 2.58 and 2.61 Å (87° apart) and 4 Rb at 3.74 to 4.13 Å", "Te3": "1 Si at 2.46 Å and 5 Rb at 3.61 to 3.79 Å"}, "shortest_distances_of_other_pairs_Å": {"Si–Si": 3.56}, "lowest_mixture_of_other_formulas": [{"formula": "Rb3SiTe3", "space_group": "C2/m", "share_of_atoms": 0.467, "formation_energy_eV_per_atom": -0.982, "structure_is_by_analogy": true}, {"formula": "Rb2Si2Te5", "space_group": "C2/c", "share_of_atoms": 0.3, "formation_energy_eV_per_atom": -0.585, "structure_is_by_analogy": true}, {"formula": "Rb2SiTe4", "space_group": "P2_1/c", "share_of_atoms": 0.233, "formation_energy_eV_per_atom": -0.715, "structure_is_by_analogy": true}], "energy_above_that_mixture_meV_per_atom": 8}, "structure": {"cell": {"a": 7.477, "b": 7.993, "c": 9.429, "alpha": 73.1, "beta": 71.36, "gamma": 66.26}, "sites": [["Rb", "2i", 0.0953, 0.197, 0.1232], ["Rb", "2i", 0.3577, 0.5407, 0.3168], ["Si", "2i", 0.3656, 0.0556, 0.6832], ["Te", "2i", 0.1583, 0.3772, 0.7165], ["Te", "2i", 0.2807, 0.9568, 0.4793], ["Te", "2i", 0.38, 0.813, 0.9151]], "relaxed_in": "r²SCAN+rVV10", "before_relaxation": {"source": "a calculated one from the Alexandria database", "space_group": "P-1", "cell": {"a": 7.602, "b": 8.243, "c": 9.728, "alpha": 74.84, "beta": 72.04, "gamma": 66.66}, "sites": [["Rb", "2i", 0.1159, 0.1987, 0.109], ["Rb", "2i", 0.3476, 0.5386, 0.3225], ["Si", "2i", 0.3659, 0.055, 0.6772], ["Te", "2i", 0.1715, 0.3708, 0.7141], ["Te", "2i", 0.2802, 0.967, 0.4719], ["Te", "2i", 0.3681, 0.8211, 0.899]]}}, "notes_on_the_results": {"notes": ["DFT reaches this structure both by itself and after a learned potential has taken the relaxation's first steps. No distortion of lower symmetry was looked for, except any that an order of spins or orbitals brings, so the crystal may be unstable against one.", "Through its 4 Te, Si shares an edge with 1 Si. That count leaves out Rb.", "Another structure of this formula, one built by analogy with a form of Rb₂SiS₃, in space group C2/m, lies 3 meV per atom above the crystal, which counts as a tie, and has nearly the same volume.", "No moments survive from a start with parallel spins.", "The band gap is indirect, from Γ to the zone-boundary point k = (0, 0.5, 0). The least direct gap lies at a point near k = (−0.05, 0.33, 0.08). Here k is in the reciprocal axes of the conventional cell."], "on_the_method": {"known_error": "On compounds with a large volume per atom in our tests, it missed measured formation enthalpies by 0.06 eV per atom and volumes by 1.7% on average. Its competing phases and elements may have used any of our builds. Put on one zero, their energies agreed within 0.13 meV per atom in nine of ten, but about one magnetic run in fifty ended in another state."}}, "run_times": {"relaxation_and_ground_state": ["The learned potential PET-MAD, first guess at the structure, which DFT may not use (12 atoms): 8 s on 4 vCPUs (AMD EPYC).", "r²SCAN+rVV10 single point, 2 runs (12 atoms, 3×3×3 k-mesh, spin-polarised): 11 to 14 s each on 16 vCPUs (Intel Xeon).", "r²SCAN+rVV10 single point (12 atoms, 18 k-points): 17 s on 4 vCPUs (Intel Xeon).", "r²SCAN+rVV10 relaxation, 3 runs (12 atoms): from 13 s (12 k-points, 6 steps) to 18 s (3×3×3 k-mesh, 7 steps) on 16 vCPUs (Intel Xeon), summing to 45 s.", "r²SCAN+rVV10 single point with band energies, 3 runs (12 atoms, 3×3×3 k-mesh): from 8 s (bands at 93 k-points) to 20 s (bands at 58 k-points) on 16 vCPUs, summing to 36 s.", "r²SCAN+rVV10+SOC single point with band energies (12 atoms, 18 k-points, bands at 14 k-points): 10 s on 16 vCPUs (AMD EPYC).", "Together these used 33 vCPU-minutes."]}}